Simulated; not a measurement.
{"title": "CF₂ leaving (*Si)₂CF₂, on Si(100)-(2×1), with one F on each dimer atom (after 1 F₂)", "sort": "desorption of a product", "process": "chemical etching, by neutral molecules or atoms in a vacuum, with no ions, light or solvent", "equation": "(*Si)₂CF₂ → the surface without it + CF₂(g)", "notation": "A star marks an atom that is bound to the rest of the solid, a dot a dangling bond, and (g) one molecule or atom in the gas.", "surface": "Si(100)-(2×1), with one F on each dimer atom. C took the place of the reacting Si atom. The surface had already been through (*Si)₂(*SiF)CF + F₂(g) → (*Si)₂CF₂ + *SiF₂. Each earlier step gave the lowest such product that a search found, whatever its barrier.", "series": [{"series": "A surface atom desorbs with its end groups (the surface: Si(100)-(2×1), with one F on each dimer atom; the site: 1; the atom's end groups: F₂; the atom's bonds to the solid: 2; the earlier steps: 1 × F₂; what leaves with it: F₂)", "what_changes": "the reacting element", "here": "C"}, {"series": "A surface atom desorbs with its end groups (the surface: Si(100)-(2×1), with one X on each dimer atom; the site: 1; the atom's end groups: X₂; the atom's bonds to the solid: 2; the earlier steps: 1 × X₂; the reacting element: C; what leaves with it: X₂)", "what_changes": "the halogen X", "here": "F"}], "method": {"slab": "The slab was cut from the bulk crystal, with 7 atomic layers and an H-capped back. The lowest 2 layers and their H are held. For this record DFT relaxed all but the 32 held atoms of the slab's 82 (Si₅₅CH₁₆F₁₀), in a periodic cell of 10.87 by 10.87 Å at 90° (1.18 nm²) that is 25 Å high. The cell's sides and the held atoms' places were set beforehand, with our DFT code, another plane-wave PAW code.", "dft": "Plane-wave PAW DFT in VASP 6.6.1, with a cutoff of 500 eV, a 2×2 mesh of k-points shifted from Γ by 0.5 and 0.5 of a step, Gaussian smearing of 0.01 eV and a dipole correction. Each gas is one molecule in a box, at the same cutoff. The PAW datasets are VASP's C_GW_new, F_GW_new, H_GW and Si, whose projectors are applied in real space on slabs. Structures were converged on r²SCAN+rVV10's own forces, to 0.03 eV/Å unless a doubt says otherwise, by our optimiser, in which a learned potential only chooses the next point. Each energy is then a single point from a fresh start, with its total moment held at a whole number. Where a closed shell on a slab had orbitals that polarise easily, or a narrow gap, a start with opposed moments was tried too, and a triplet if that won, if the gap was narrow or, in r²SCAN+rVV10, if one atom had filled and empty levels close together. A molecule with a small gap was tried at other total moments. Other methods began from r²SCAN+rVV10's moments, and on a slab kept an open shell's total. The lowest state is given, and that search can miss a lower one. The values in HSE06-D3(BJ), rev-vdW-DF2 and RPBE are such single points on r²SCAN+rVV10's structures, and not those methods' own minima or saddles. RPBE has no dispersion term, so can put a state that dispersion binds, as it does a large adsorbed molecule, far too high. Short launches in RPBE start each run, seed its spins, and print the charges of r²SCAN+rVV10's orbitals, which they then hold still. Their energies and forces, of which VASP can warn, aren't used. HSE06's exact exchange is on VASP's coarser grid (PRECFOCK = Fast), which by an estimate puts about 1% of such cases off by 0.02 to 0.05 eV, or over 10% of a small value.", "search": "Paths were searched with the potential PET-MAD (PET-MAD-S 1.6, learned from r²SCAN without spin), with D3(BJ) added. From 2 choices of reacting atoms it relaxed 80 poses with the bonds half made, tried to climb from 4 of them to saddles, and drove the bonds from 10 other starts, and found 10 paths, repeats included. The choices were of these sorts: directly; with its two neighbours drawn together. 2 of the lowest paths were then tried in DFT. The record gives the lowest, preferring those without side reactions. A lower path, or another reaction altogether, may exist. Beside those counts, a second search from 22 new starts, with another learned potential, offered DFT two further paths. The path that is given came from it. The lowest product was also sought by a second search, from new starts.", "clusters": "A value “on a cluster” is the slab's in HSE06-D3(BJ), plus the named method's less HSE06-D3(BJ)'s on CH18F2Si11, which is cut from each structure around the reacting atoms, with H on its 18 cut bonds. A gas is its own cluster. Those runs are PySCF's, all-electron and scalar-relativistic (X2C), with density fitting and no counterpoise correction. The functionals are in x2c-TZVPPall with added diffuse functions, and the VV10 and rVV10 terms are evaluated on densities that were converged without them. Whatever the cluster leaves out, such as most of a molecule's binding by dispersion, stays the hybrid's. As a test of the cut, the change from r²SCAN+rVV10 to HSE06-D3(BJ) in the reaction energy differs by 0.13 eV between cluster and slab, or 4% of that value. In six steps of deposition, ωB97M-V's values on a cluster lay a mean 0.07 eV (6%) from its values on the whole slab in our DFT code, mostly binding more, and 0.19 eV (25%) for one adsorption.", "zero_point_terms": "They are harmonic, from the vibrations of 11 atoms at and around the reacting bonds, with all the others held. DFT's are from central differences of 0.03 Å, which soften the turning of an X–H, so that a free H₂'s or HF's reads up to about 200i cm⁻¹. "}, "known_errors": ["Against seven measured activation energies of eliminations from silanes, halodisilanes and germanes in the gas, r²SCAN+rVV10 with zero-point terms was off by 0.18 eV on average (8%), and missed our mark on the changes between like reactions (0.28 eV off, or about 100% of their mean size). On those molecules ωB97M-V (7%) and CCSD(T) (5%) met our marks. Taking SiF₂, SiCl₂, GeCl₂ or GeBr₂ out of a whole dimer on a perfect (100) terrace needed about twice the energy that their measured desorption temperatures imply (2.1 eV or 93% more, for an assumed prefactor of 10¹⁴ per second), which missed our mark, so a real face probably loses them by another route. These checks, and any counts of repeated searches, are from calculations in our DFT code, another code. The quickest 26 of 28 steps that were searched afresh in both codes had the same sort of outcome, though in one a search found only a part of the path. Their r²SCAN+rVV10 barriers and other energies differed by a mean 0.018 eV (under 2%), and by at most 0.05 eV but for two reaction energies (0.13 and 0.28 eV), whose searches probably found different products. The other 2 weren't compared.", "In a random 44 steps with a whole barrier, a harder search from another seed moved that by a mean 0.04 eV (3%), and lowered no highest saddle by over 0.05 eV, but in two it found only a barrier 0.3 or 0.5 eV (5 or 48%) higher. Of eight with a partial or stray path, it lowered one by 1.05 eV (75% of those barriers' mean). Of 11 with no barrier, it gave a saddle in one. ", "Energies are electronic ones, extrapolated to no smearing, with no zero-point, thermal or entropy terms and no spin–orbit coupling. They hold for this slab and coverage, and the slab's size wasn't varied for this case.", "A surface that earlier steps prepared may not be in its lowest form. "], "reacting_bonds": {"mechanism_searched": "The reacting C atom and its F₂ are drawn away from every atom that holds them.", "site_and_mechanism": "with its two neighbours drawn together", "bonds_to_break": ["C49–Si41", "C49–Si48"], "pairs_that_the_search_drew_together": ["Si41–Si48"]}, "outcome": "No saddle was found. The atoms were dragged into the product's bonding, and fell out of it when they were let go. So as far as it was followed, the step needs only the rise to the products apart. The rest of the way to the gas wasn't calculated.", "values": [{"quantity": "rise with no saddle", "definition": "The energy of the products apart less that of the surface before the step. r²SCAN+rVV10 found no saddle on the way. The other methods didn't test for one.", "eV": {"r²SCAN+rVV10": 3.57, "HSE06-D3(BJ)": 3.37, "rev-vdW-DF2": 3.24, "RPBE": 2.48, "ωB97M-V on a cluster": 3.45}, "agreement": "The slab's 3 methods with dispersion span 0.33 eV, or 9% of r²SCAN+rVV10's value.", "zero_point_term_to_add_eV": {"r²SCAN+rVV10": -0.11}}, {"quantity": "reaction energy", "definition": "The energy of the products apart less that of the surface before the step. It's negative where the step releases energy. The surface after is the lowest of 2 relaxed forms.", "eV": {"r²SCAN+rVV10": 3.57, "HSE06-D3(BJ)": 3.37, "rev-vdW-DF2": 3.24, "RPBE": 2.48, "ωB97M-V on a cluster": 3.45}, "agreement": "The slab's 3 methods with dispersion agree on the sign, and span 0.33 eV, or 9% of r²SCAN+rVV10's value. RPBE, without dispersion, has the same sign as r²SCAN+rVV10.", "zero_point_term_to_add_eV": {"r²SCAN+rVV10": -0.11}}], "notes": ["A separate search over sites and conformers found no product of this equation alone that lies more than 0.05 eV below this path's."], "states": {"about": "All of these are r²SCAN+rVV10's, unless a key names another method. An atom's number is its place in the cell, and a bonded neighbour is any atom within about 1.3 times the sum of the covalent radii, which at a saddle can be a mere contact. Energies count from the surface before the step, with any arriving gas far away. A slab's gap and edges are those of the whole thin slab at its k-points, surface states and underside included, so they aren't the material's own. Those points omit Γ, so they can overstate even the slab's gap, and serve only to compare states. Where a molecule has no bound empty level, its LUMO is a state of its box. The dipole is the whole cell's, and is positive where its positive end is on top. Bader's charges are left out where their basins were doubtful, and on a slab with covalent bonds between like atoms, where their signs can mislead. Hirshfeld's are on another scale, and are usually several times smaller. ", "in_order": [{"state": "the surface before the step", "is": "a minimum", "energy_eV": 0.0, "lengths_Å": {"C49–Si41": 2.0, "C49–Si48": 2.0, "Si41–Si48": 3.52}, "bonded_neighbours_Å": {"Si41": "C49 2.00, Si37 2.35, Si34 2.36, Si50 2.41", "Si48": "C49 2.00, Si36 2.35, Si33 2.36, Si56 2.41", "C49": "F81 1.38, F73 1.39, Si48 2.00, Si41 2.00"}, "hirshfeld_charges_e": {"Si41": 0.07, "Si48": 0.07, "C49": 0.04}, "gap_eV": {"r²SCAN+rVV10": 1.45, "HSE06-D3(BJ)": 1.92}, "band_edges_from_the_vacuum_eV": {"r²SCAN+rVV10": {"highest_filled": -6.8, "lowest_empty": -5.35}, "HSE06-D3(BJ)": {"highest_filled": -7.17, "lowest_empty": -5.25}}, "dipole_e_Å": -1.02}, {"state": "the path's start", "is": "a minimum", "energy_eV": 0.0, "lengths_Å": {"C49–Si41": 2.0, "C49–Si48": 2.0, "Si41–Si48": 3.52}}, {"state": "the path's end", "is": "no minimum, but the point to which the atoms were dragged", "energy_eV": 3.35, "lengths_Å": {"C49–Si41": 3.98, "C49–Si48": 4.11, "Si41–Si48": 3.0}}, {"state": "the surface after the step", "is": "a minimum", "lengths_Å": {"Si41–Si48": 3.06}, "bonded_neighbours_Å": {"Si41": "Si37 2.36, Si34 2.38, Si50 2.46", "Si48": "Si36 2.36, Si33 2.38, Si56 2.46"}, "hirshfeld_charges_e": {"Si41": 0.03, "Si48": 0.03}, "gap_eV": {"r²SCAN+rVV10": 0.92, "HSE06-D3(BJ)": 1.33}, "band_edges_from_the_vacuum_eV": {"r²SCAN+rVV10": {"highest_filled": -6.7, "lowest_empty": -5.78}, "HSE06-D3(BJ)": {"highest_filled": -7.04, "lowest_empty": -5.71}}, "dipole_e_Å": -0.93}, {"state": "the leaving gas", "is": "a molecule of CF₂", "bonded_neighbours_Å": {"C49": "F73 1.31, F81 1.31"}, "hirshfeld_charges_e": {"C49": 0.11}, "homo_lumo_gap_eV": {"r²SCAN+rVV10": 4.25, "HSE06-D3(BJ)": 5.7}}]}, "structures": {"about": "Positions in Å of the reacting groups and the atoms that hold them, with the vacuum along +z. The minima and saddles are r²SCAN+rVV10's. The slab is periodic in its plane, so two bonded atoms may be printed a cell apart.", "the path's start": "Si33 -0.02 5.45 12.43; Si34 2.70 8.17 12.42; Si36 2.77 2.76 12.28; Si37 5.40 5.38 12.28; Si41 4.00 6.65 13.67; Si48 1.50 4.16 13.67; C49 2.71 5.45 14.61; Si50 5.83 7.58 14.93; Si56 0.57 2.32 14.93; F73 1.87 6.28 15.35; F81 3.43 4.73 15.54", "the surface after the step": "Si33 0.03 5.46 12.47; Si34 2.69 8.13 12.47; Si36 2.76 2.79 12.27; Si37 5.37 5.39 12.27; Si41 3.85 6.47 13.71; Si48 1.69 4.30 13.71; Si50 5.74 7.49 14.91; Si56 0.67 2.41 14.91"}, "run_times": ["search for the lowest product with the learned potential PET-MAD and D3(BJ), 2 runs (82 atoms): 91 to 157 s each on 16 vCPUs (AMD EPYC, Intel Xeon).", "relaxations with the learned potential PET-MAD and D3(BJ) (82 atoms): 201 s on 8 vCPUs (AMD EPYC).", "search for the step's paths with the learned potential PET-MAD and D3(BJ) (82 atoms): 546 s on 16 vCPUs (AMD EPYC).", "starts for a second search with the learned potential PET-MAD and D3(BJ) (82 atoms): 217 s on 8 vCPUs (AMD EPYC).", "searches for saddles and their ends with a learned potential, and not DFT (82 atoms): 72 s on one shared H100.", "single points on a second search's paths with the learned potential PET-MAD and D3(BJ) (82 atoms): 52 s on 4 vCPUs (AMD EPYC).", "first guesses at the step's saddles with the learned potential PET-MAD and D3(BJ) (82 atoms): 97 s on 16 vCPUs (Intel Xeon).", "relaxations with a learned potential, and not DFT (79 atoms): 6 s on one shared H100.", "checks of the proposed structures with the learned potential PET-MAD and D3(BJ) (82 atoms): 39 s on 8 vCPUs (AMD EPYC).", "single points of a molecule or a capped cluster in HSE06-D3(BJ), ωB97M-V, r²SCAN+rVV10, in a triple-zeta basis, in PySCF, 2 runs (29 to 32 atoms): 278 to 467 s each on 16 vCPUs (AMD EPYC, Intel Xeon).", "single points of a molecule or a capped cluster in HSE06-D3(BJ), ωB97M-V, r²SCAN+rVV10, in a triple-zeta basis, in PySCF (3 atoms): 18 s on 8 vCPUs (AMD EPYC)."]}